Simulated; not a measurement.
{"formula": "PdRhIrS4", "space_group": "Imma", "property": "electric field gradients and quadrupole couplings", "method": {"name": "r²SCAN", "program": "dft", "known_error": "These runs use's own PAW data, which differ from the ground state's."}, "notes": ["The gradients are for atoms at rest. Vzz is the tensor's principal value of largest size. A coupling is the size of eQVzz/h, for the isotope's tabulated quadrupole moment Q (Stone, IAEA, INDC(NDS)-0833, 2021). A site's number counts its element's sites in the structure's order.", "Spin–orbit coupling is left out, which can move the gradients at and beside Ir. In our tests it moved some heavy elements' by next to nothing, and Bi's in Bi₂Se₃ by over half."], "caution": "Some of these results are doubtful; see the notes after them.", "structure": {"cell": {"a": 7.059, "b": 7.098, "c": 9.757}, "sites": [["Pd", "4e", 0, 0.25, 0.627], ["Rh", "4c", 0.25, 0.25, 0.25], ["Ir", "4a", 0, 0, 0], ["S", "8h", 0, 0.0268, 0.2415], ["S", "8i", 0.2216, 0.25, 0.0071]], "relaxed_in": "r²SCAN", "starting_structure": "a calculated one from the Alexandria database"}, "values": {"sites": {"Pd": {"Vzz_1e21_V_per_m2": null}, "Rh": {"Vzz_1e21_V_per_m2": -3.8, "asymmetry": 0.08}, "Ir": {"Vzz_1e21_V_per_m2": -11.2, "asymmetry": 0.2, "Vzz_axis": "at 49° to its shortest bond (to S)", "isotope": "191Ir", "quadrupole_coupling_size_MHz": 221, "highest_NQR_line_MHz": 111}, "S1": {"Vzz_1e21_V_per_m2": 1.07, "asymmetry": 0.77, "isotope": "33S", "quadrupole_coupling_size_MHz": 1.79, "highest_NQR_line_MHz": 0.979}, "S2": {"Vzz_1e21_V_per_m2": 0.84, "asymmetry": 0.96, "isotope": "33S", "quadrupole_coupling_size_MHz": 1.4, "highest_NQR_line_MHz": 0.801}}}, "ground_state": {"method": "r²SCAN", "program": "dft", "energy_above_hull_meV_per_atom": 49, "magnetic_order": "none"}, "notes_on_the_results": {"notes": ["In 10²¹ V/m², Vzz comes out as +0.38 (asymmetry 0.98) at Pd. That isn't given as a value, since it's what is left of large parts that cancel, on which our codes have disagreed.", "By Löwdin's projections in the DFT code, Ir's d orbitals hold 7.79 electrons, and dxy + dx²−y² − (dxz + dyz)/2 − dz² is −0.03, with z along the axis of Vzz. These counts move charge from anions to cations, so they compare only between sites with like neighbours, and to about 0.03 electron. A positive imbalance makes Vzz more positive, but uneven p orbitals, which aren't counted, often outweigh it.", "The gradient at Ir is less sure than the known error says.", "At Rh, S1 and S2, a coarser mesh of k-points may change the gradient by up to a quarter, or by 0.04 × 10²¹ V/m² where it is small.", "Where the asymmetry is near 1, Vzz's sign and axis say little."]}, "run_times": {"this_property": ["r²SCAN single point with electric field gradients (14 atoms, 9×9×9 k-mesh): 68 s on 4 vCPUs (Intel Xeon).", "r²SCAN single point with electric field gradients on a coarser k-mesh as a check (14 atoms, 7×7×7 k-mesh): 63 s on 4 vCPUs (Intel Xeon).", "r²SCAN single point (14 atoms, 7×7×7 k-mesh): 14 s on 16 vCPUs (AMD EPYC).", "Together these used 12 vCPU-minutes."]}}